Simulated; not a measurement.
{"formula": "Ca2Pd5Zn4", "space_group": "Fmmm", "property": "electric field gradients and quadrupole couplings", "method": {"name": "r²SCAN", "program": "our DFT code", "known_error": "In our tests on 74 crystals, 83 quadrupole couplings of various elements lay typically 10% from the measured ones, and within 25% four times in five, though small ones can be far off."}, "notes": ["The gradients are for atoms at rest. Vzz is the tensor's principal value of largest size. A coupling is the size of eQVzz/h, for the isotope's tabulated quadrupole moment Q (Stone, IAEA, INDC(NDS)-0833, 2021). A site's number counts its element's sites in the structure's order."], "caution": "Some of these results are doubtful; see the notes after them.", "values": {"sites": {"Ca": {"Vzz_1e21_V_per_m2": -1.38, "asymmetry": 0.46, "isotope": "43Ca", "quadrupole_coupling_size_MHz": 1.36, "highest_NQR_line_MHz": 0.285}, "Pd1": {"Vzz_1e21_V_per_m2": -10.1, "asymmetry": 0.16, "isotope": "105Pd", "quadrupole_coupling_size_MHz": 161, "highest_NQR_line_MHz": 48.0}, "Pd2": {"Vzz_1e21_V_per_m2": -11.1, "asymmetry": 0.27, "isotope": "105Pd", "quadrupole_coupling_size_MHz": 177, "highest_NQR_line_MHz": 52.4}, "Pd3": {"Vzz_1e21_V_per_m2": -11.4, "asymmetry": 0.18, "isotope": "105Pd", "quadrupole_coupling_size_MHz": 183, "highest_NQR_line_MHz": 54.4}, "Zn": {"Vzz_1e21_V_per_m2": -7.38, "asymmetry": 0.34, "Vzz_axis": "at 18° to its shortest bond (to Pd)", "isotope": "67Zn", "quadrupole_coupling_size_MHz": 21.8, "highest_NQR_line_MHz": 6.39}}}, "structure": {"cell": {"a": 5.677, "b": 9.472, "c": 15.223}, "sites": [["Ca", "8i", 0, 0, 0.3701], ["Pd", "4a", 0, 0, 0], ["Pd", "8e", 0.25, 0.25, 0], ["Pd", "8f", 0.25, 0.25, 0.25], ["Zn", "16m", 0, 0.1585, 0.1295]], "relaxed_in": "r²SCAN", "starting_structure": "a calculated one from the Alexandria database"}, "ground_state": {"method": "r²SCAN", "program": "our DFT code", "energy_above_hull_meV_per_atom": 65, "magnetic_order": "none"}, "notes_on_the_results": {"notes": ["The gradient at Pd1, Pd2 and Pd3 is what is left of large parts that cancel. In our repeats of gradients over 0.3 × 10²¹ V/m² that passed our other checks, our DFT code's and VASP's sizes differed by over a quarter at 3 of 36 sites of Pd and 12 of 55 of Pt.", "At Ca, Pd1, Pd2 and Pd3, a coarser mesh of k-points may change the gradient by up to a quarter, or by 0.04 × 10²¹ V/m² where it is small."]}, "run_times": {"this_property": ["Our DFT code, r²SCAN single point with electric field gradients (11 atoms, 980 k-points): 21 s on 16 vCPUs (AMD EPYC).", "Our DFT code, r²SCAN single point with electric field gradients (11 atoms, 448 k-points): 23 s on 4 vCPUs (AMD EPYC).", "Together these used 7.1 vCPU-minutes."]}}